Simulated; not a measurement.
{"series": "Loss of a proton from M(I) with 1 × oxalate, at a net charge of 0", "what_changes": "the element M", "about": "These values are gathered from the members' own records, and the series may have further members that aren't given here. A pair of members is compared in the methods that have both. The methods disagree on it if two put it in opposite orders, each by more than any stated margin, and it's otherwise too close to tell if one is within that margin. Signs are counted likewise. A percentage is null where the mean size is within the margin. Agreement between methods doesn't show that they're right.", "quantities": [{"quantity": "pKa, with 12 outer waters", "methods_and_checks": ["Single points in def2-TZVPD and SMD water, with any CCSD(T) in a local approximation (DLPNO) and near its basis limit, on B3LYP-D4's structures and vibrations of the lowest forms that a learned potential proposed, at 25 °C. Any CCSD(T) has ωB97M-V's outer waters. All methods share their arrangements, which scatter by about 6 kJ/mol a solute, so small differences between members may be chance. Against 183 pKa values of complexes and oxoacids that were measured, or follow from measured constants, ωB97M-V's values with 12 outer waters were 1.6 powers of ten off on average (26% of their mean size), with a mean error of −0.3. The other methods' average misses were: PBE0-D3(BJ) 2.2, r²SCAN-D4 2.6, CCSD(T) 2.1 (on 81). Between like-charged cases that differ only in the ion or the ligand, the 1548 changes were off by 55% of their measured mean size, and 90% of the 1221 of a power of ten or more had the right sign. Within one oxidation state, the 563 changes were off by 80% of their measured mean size, and 85% of the 362 of a power of ten or more had the right sign. The check of ωB97M-V, whose marks were 2 powers of ten, 50% and 85%, was missed. "], "members": [{"member": "Cu", "note": "[Cu(C₂HO₄)(H₂O)₂] ⇌ [Cu(C₂O₄)(H₂O)]⁻ + H₂O + H⁺.", "ωB97M-V": 2.5, "PBE0-D3(BJ)": 0.7, "r²SCAN-D4": 1.4, "CCSD(T)": 1.9}, {"member": "Ag", "note": "[Ag(C₂HO₄)(H₂O)₂] ⇌ [Ag(C₂O₄)(H₂O)₂]⁻ + H⁺.", "ωB97M-V": 2.2, "PBE0-D3(BJ)": 1.5, "r²SCAN-D4": 1.6, "CCSD(T)": 3.2}, {"member": "Au", "note": "[Au(C₂HO₄)(H₂O)] ⇌ [Au(C₂O₄)(H₂O)]⁻ + H⁺.", "ωB97M-V": 1.1, "PBE0-D3(BJ)": -0.8, "r²SCAN-D4": -0.7, "CCSD(T)": 1.4}], "agreement": {"margin": 0.5, "all methods": {"on_each_member's_sign": {"agree": 2, "disagree": 1}, "on_each_pair's_order": {"agree": 1, "disagree": 0, "too_close_to_tell": 2}}, "PBE0-D3(BJ) against ωB97M-V": {"on_each_member's_sign": {"agree": 2, "disagree": 1}, "on_each_pair's_order": {"agree": 2, "disagree": 0, "too_close_to_tell": 1}, "mean_difference": -1.47, "mean_absolute_difference_as_percent_of_the_mean_size": 75.9, "mean_absolute_difference_in_changes_between_members_as_percent_of_their_mean_size": 85.7}, "r²SCAN-D4 against ωB97M-V": {"on_each_member's_sign": {"agree": 2, "disagree": 1}, "on_each_pair's_order": {"agree": 2, "disagree": 0, "too_close_to_tell": 1}, "mean_difference": -1.17, "mean_absolute_difference_as_percent_of_the_mean_size": 60.3, "mean_absolute_difference_in_changes_between_members_as_percent_of_their_mean_size": 85.7}, "CCSD(T) against ωB97M-V": {"on_each_member's_sign": {"agree": 3, "disagree": 0}, "on_each_pair's_order": {"agree": 1, "disagree": 0, "too_close_to_tell": 2}, "mean_difference": 0.233, "mean_absolute_difference_as_percent_of_the_mean_size": 32.8, "mean_absolute_difference_in_changes_between_members_as_percent_of_their_mean_size": 114.3}}}, {"quantity": "pKa, with no outer waters", "methods_and_checks": ["Single points in def2-TZVPD and SMD water, with any CCSD(T) in a local approximation (DLPNO) and near its basis limit, on B3LYP-D4's structures and vibrations of the lowest forms that a learned potential proposed, at 25 °C. Each species' form was chosen by ωB97M-V, allowing for outer waters, and so needn't be its lowest without them, or in another method. Against 184 pKa values of complexes and oxoacids that were measured, or follow from measured constants, ωB97M-V's values with no outer waters were 3.7 powers of ten off on average (61% of their mean size), with a mean error of −1.6. The other methods' average misses were: PBE0-D3(BJ) 3.7, r²SCAN-D4 3.6, LC-ωPBE-D3(BJ) 3.8, CCSD(T) 4.3 (on 98). Between like-charged cases that differ only in the ion or the ligand, the 1583 changes were off by 91% of their measured mean size, and 87% of the 1256 of a power of ten or more had the right sign. Within one oxidation state, the 564 changes were off by 118% of their measured mean size, and 85% of the 363 of a power of ten or more had the right sign. The check of ωB97M-V, whose marks were 2 powers of ten, 50% and 85%, was missed. "], "members": [{"member": "Cu", "note": "[Cu(C₂HO₄)(H₂O)₂] ⇌ [Cu(C₂O₄)(H₂O)]⁻ + H₂O + H⁺.", "ωB97M-V": 0.8, "PBE0-D3(BJ)": 3.4, "r²SCAN-D4": 2.9, "LC-ωPBE-D3(BJ)": 2.7, "CCSD(T)": 1.9}, {"member": "Ag", "note": "[Ag(C₂HO₄)(H₂O)₂] ⇌ [Ag(C₂O₄)(H₂O)₂]⁻ + H⁺.", "ωB97M-V": 2.8, "PBE0-D3(BJ)": 6.2, "r²SCAN-D4": 4.8, "LC-ωPBE-D3(BJ)": 5.3, "CCSD(T)": 5.5}, {"member": "Au", "note": "[Au(C₂HO₄)(H₂O)] ⇌ [Au(C₂O₄)(H₂O)]⁻ + H⁺.", "ωB97M-V": 2.4, "PBE0-D3(BJ)": 4.4, "r²SCAN-D4": 3.2, "LC-ωPBE-D3(BJ)": 5.0, "CCSD(T)": 4.4}], "agreement": {"margin": 0.5, "all methods": {"on_each_member's_sign": {"agree": 3, "disagree": 0}, "on_each_pair's_order": {"agree": 1, "disagree": 0, "too_close_to_tell": 2}}, "PBE0-D3(BJ) against ωB97M-V": {"on_each_member's_sign": {"agree": 3, "disagree": 0}, "on_each_pair's_order": {"agree": 2, "disagree": 0, "too_close_to_tell": 1}, "mean_difference": 2.67, "mean_absolute_difference_as_percent_of_the_mean_size": 133.3, "mean_absolute_difference_in_changes_between_members_as_percent_of_their_mean_size": 70.0}, "r²SCAN-D4 against ωB97M-V": {"on_each_member's_sign": {"agree": 3, "disagree": 0}, "on_each_pair's_order": {"agree": 1, "disagree": 0, "too_close_to_tell": 2}, "mean_difference": 1.63, "mean_absolute_difference_as_percent_of_the_mean_size": 81.7, "mean_absolute_difference_in_changes_between_members_as_percent_of_their_mean_size": 65.0}, "LC-ωPBE-D3(BJ) against ωB97M-V": {"on_each_member's_sign": {"agree": 3, "disagree": 0}, "on_each_pair's_order": {"agree": 2, "disagree": 0, "too_close_to_tell": 1}, "mean_difference": 2.33, "mean_absolute_difference_as_percent_of_the_mean_size": 116.7, "mean_absolute_difference_in_changes_between_members_as_percent_of_their_mean_size": 35.0}, "CCSD(T) against ωB97M-V": {"on_each_member's_sign": {"agree": 3, "disagree": 0}, "on_each_pair's_order": {"agree": 2, "disagree": 0, "too_close_to_tell": 1}, "mean_difference": 1.93, "mean_absolute_difference_as_percent_of_the_mean_size": 96.7, "mean_absolute_difference_in_changes_between_members_as_percent_of_their_mean_size": 80.0}}}]}